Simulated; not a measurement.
{"formula": "Bi12GeO20", "space_group": "I23", "property": "an insulator's gap by GW with its levels iterated, and r²SCAN's screening held", "method": {"name": "evGW₀, starting from the crystal as relaxed in r²SCAN", "program": "VASP 6.6.1; our DFT code", "as_run": ["evGW₀, by VASP on top of our DFT code's G₀W₀, on the structure that r²SCAN relaxed in our DFT code, without spin–orbit coupling or phonons. The levels in G are iterated, while the orbitals and the screening stay r²SCAN's."], "by_quantity": ["band gap, least direct gap: evGW₀"], "in_general": "The quasiparticle levels are put back into the Green's function until they reproduce themselves, while the orbitals and the screening stay r²SCAN's. That suits s and p semiconductors, and fails where r²SCAN's bands are poor. Spin–orbit coupling and phonons are left out. On nine simple solids it missed measured gaps, with phonons' effect removed, by 0.1 eV on average and 0.4 at worst. Our DFT code calculates the first step and VASP the further cycles. Our own scripts extrapolate the first step in plane waves and k-points, add the cycles' change, and interpolate onto denser bands."}, "notes": ["evGW₀, by VASP on top of our DFT code's G₀W₀, on the structure that r²SCAN relaxed in our DFT code, without spin–orbit coupling or phonons. The levels in G are iterated, while the orbitals and the screening stay r²SCAN's.", "Spin–orbit coupling on Bi can narrow the gap by tenths of an eV or more where its p or d states form a band edge, above all a degenerate one."], "values": {"band_gap_by_evGW₀_in_eV": 3.92, "least_direct_gap_by_evGW₀_in_eV": 4.28}, "structure": {"cell": {"a": 10.191}, "sites": [["Bi", "24f", 0.0165, 0.1762, 0.6813], ["Ge", "2a", 0, 0, 0], ["O", "8c", 0.1003, 0.1003, 0.1003], ["O", "8c", 0.3049, 0.3049, 0.3049], ["O", "24f", 0.0127, 0.3663, 0.2515]], "relaxed_in": "r²SCAN", "starting_structure": "a measured one from the Crystallography Open Database"}, "notes_on_the_results": {"notes": ["Band gap by evGW₀: 3.92 eV, indirect, from Γ to H. The least direct gap is 4.28 eV, at a point near k = (0.6, 0, 0). Here k is in the reciprocal axes of the conventional cell.", "Between the two edge states r²SCAN gives a gap of 2.94 eV, one step of GW from it gives 3.83 and evGW₀ gives 3.92.", "One step keeps only the share Z of the correction, 0.76 at the top and 0.82 at the bottom, and iterating the levels restores part of the rest.", "Convergence: the first step is our DFT code's, extrapolated in its k-mesh and basis, with a remainder that is fitted to higher cutoffs in small cells. What the cycles add to it is VASP's, on 2 k-points with the screening cut off at 100 eV. The numerical error is about ±0.12 eV, its largest part from the first step's extrapolations."], "on_the_method": {"caveats": ["The numerical error is about ±0.12 eV, its largest part from the first step's extrapolations."], "uncertainty_of_the_calculation": {"band gap": "0.12 eV"}}}, "run_times": {"this_calculation": ["Our DFT code, G₀W₀@r²SCAN quasiparticle energies with their ground state, 4 runs (33 atoms): from 2.9 min (1 k-point, 1,498 bands, 105 eV screening cutoff) to 14 min (16 k-points, 1,359 bands, 100 eV screening cutoff) on 16 vCPUs (AMD EPYC), summing to 34 min.", "Our DFT code, G₀W₀@r²SCAN quasiparticle energies with their ground state (33 atoms, 1 k-point, 1,359 bands, 100 eV screening cutoff): 2.8 min on 4 vCPUs (AMD EPYC).", "Our DFT code, G₀W₀@r²SCAN quasiparticle energies with their ground state (33 atoms, 1 k-point, 5,243 bands, 260 eV screening cutoff): 9.6 min on 60 vCPUs (Intel Xeon).", "Our DFT code, r²SCAN single point with band energies (33 atoms, 3×3×3 k-mesh, bands at 1 k-point): 31 s on 4 vCPUs (AMD EPYC)."]}}